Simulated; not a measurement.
{"formula": "CuCr5S8", "space_group": "F-43m", "property": "magnetic moments under pressure", "method": {"name": "r²SCAN, from cells of slightly less and more volume with the shape and atoms relaxed, at 0 K", "program": "dft", "known_error": "In our tests of r²SCAN on three strongly magnetic metals, the net moment's fall with pressure was within 12% of the measured one in two of them, but three times too small in YFe₂, and in 29 crystals whose d ln m/d ln V was 1 or more, another meta-GGA found no magnetic order in half, and typically differed by a factor of two in the rest."}, "notes": ["r²SCAN can give V, Cr or Mn moments that are too large, or that the real metal lacks, and may then make it far too soft. In one test, on ten metals in which a third or more of the atoms were of those elements and had at least 1 μB, three bulk moduli were 24 to 43% below the measured ones, and the rest within 18%.", "The remaining notes are on the crystal's structure and ground state.", "Without a U, r²SCAN can turn an insulating sulfide or selenide with moments into a metal, as r²SCAN did GaV₄S₈ in our tests, though most such metals had no gap in HSE06 either.", "r²SCAN can give a metal moments that are too large, or that the real one lacks, and can choose the wrong order.", "r²SCAN's large moments on Cr made several metals' volumes over 5% too large in our tests."], "caution": "Some of these results are doubtful; see the notes after them.", "values": {"log_moment_slope_with_log_volume": 0.44, "hydrostatic_bulk_modulus_GPa": 95.5}, "structure": {"cell": {"a": 9.95}, "sites": [["Cu", "4a", 0, 0, 0], ["Cr", "4c", 0.25, 0.25, 0.25], ["Cr", "16e", 0.6277, 0.6277, 0.6277], ["S", "16e", 0.3841, 0.3841, 0.3841], ["S", "16e", 0.8673, 0.8673, 0.8673]], "relaxed_in": "r²SCAN", "starting_structure": "a calculated one, made by putting other elements into a structure from the Materials Project or the Crystallography Open Database and relaxing it with the learned potential PET-OMat"}, "ground_state": {"method": "r²SCAN", "program": "dft", "energy_above_hull_meV_per_atom": 15, "magnetic_order": "ferromagnetic"}, "notes_on_the_results": {"notes": ["With 2% less and more volume (steps of 0.02 in ln V), and the shape and atoms relaxed, in the same magnetic order, the pressure changes by +2.00 and −1.82 GPa, which is a bulk modulus of 95.5 GPa.", "The integral of the spin density's size, which is 1.28 μB per atom, changes by −0.87% when squeezed and by +0.89% when stretched, so d ln m/d ln V is 0.44. The net moment doesn't change.", "Its elastic constants didn't settle whether the structure is mechanically stable, and these results are for it with its symmetry kept.", "The remaining notes are on the crystal's structure and ground state.", "The Cr ions lie on a symmetry axis and, by a rough count from the net moment, may have their d level partly filled, and no run started from a Jahn–Teller distortion that alternates from ion to ion. So r²SCAN could have missed a gap that needs such a distortion, or an order of the orbitals or charges.", "The ground state's Fermi level lies about 0.6 eV below a gap of about 0.4 eV, with 2 holes between them for every 14 atoms."]}, "run_times": {"this_property": ["r²SCAN relaxation in a fixed cell, 3 runs (14 atoms, 7×7×7 k-mesh, spin-polarised): from 15 s (2 steps) to 21 s (3 steps) on 16 vCPUs (AMD EPYC), summing to 55 s."]}}